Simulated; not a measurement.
{"material": "amorphous Si₅₂H₄₈ at 2.115 g/cm³", "nominal_atomic_percent": {"H": 48.0, "Si": 52.0}, "how_its_cells_were_made": "Learned potentials (NEPs) cooled 6 melts of about 150 atoms (starting temperature 1600 to 2000 K) at 4.3 to 67 K/ps, at the stated density. Of several coolings of each, the amorphous one of lowest energy was annealed by the learned potential PET-MAD. The amorphous ones were 6 from NEP89. VASP, in r²SCAN+rVV10 without spin, then relaxed each glass's atoms at 0 K. Springs hindered gas molecules from forming while it was hot. The density is an input. So fast a quench leaves far more dangling bonds than a real film has, and the composition may really crystallise or unmix.", "cell": "Number 4 of 6. One cell's values scatter about the glass's.", "atoms_in_the_cell": {"H": 72, "Si": 78}, "structure": {"method": "A learned potential's quench, last relaxed in r²SCAN+rVV10 by our DFT code.", "cubic_cell_side_angstrom": 12.112, "positions_angstrom": {"H": [[5.06, 2.8, 4.42], [8.34, 0.47, 9.19], [2.78, 3.49, 5.12], [2.65, 4.23, 10.95], [3.42, 4.81, 2.73], [6.93, 1.82, 5.41], [11.02, 3.68, 4.85], [11.92, 11.05, 11.38], [11.05, 7.82, 4.09], [7.55, 11.96, 11.76], [4.67, 4.79, 10.08], [10.21, 6.39, 0.3], [9.33, 10.36, 12.1], [0.62, 6.75, 9.3], [2.29, 8.11, 9.38], [6.63, 12.07, 9.96], [10.46, 0.31, 7.88], [2.05, 0.21, 10.33], [4.44, 2.1, 8.02], [4.19, 9.04, 8.95], [2.25, 8.02, 12.0], [2.35, 9.99, 10.75], [9.58, 7.65, 10.4], [4.24, 3.88, 6.53], [8.5, 5.46, 1.86], [1.15, 11.19, 5.51], [1.27, 4.48, 4.03], [8.96, 5.46, 10.51], [10.19, 6.79, 2.64], [10.69, 8.59, 1.19], [11.71, 0.52, 9.61], [8.87, 2.77, 4.86], [6.65, 1.73, 7.74], [11.62, 8.79, 9.29], [11.51, 7.19, 11.09], [0.92, 6.86, 0.85], [6.99, 3.99, 8.9], [12.11, 6.94, 5.82], [11.35, 2.36, 8.94], [11.34, 0.34, 1.13], [2.49, 5.83, 8.54], [1.84, 6.25, 10.87], [3.21, 3.75, 8.17], [1.2, 7.38, 2.93], [2.65, 5.67, 5.57], [5.15, 1.95, 0.27], [3.59, 2.43, 10.31], [3.65, 9.98, 0.72], [1.98, 3.01, 2.42], [11.48, 5.85, 4.11], [0.77, 9.19, 7.94], [1.21, 5.12, 6.13], [8.95, 9.71, 2.25], [2.99, 10.75, 8.91], [2.05, 7.4, 6.99], [5.14, 6.31, 1.73], [3.54, 3.56, 0.69], [5.5, 4.37, 3.13], [0.6, 2.32, 1.03], [11.21, 11.92, 5.99], [7.4, 1.61, 1.0], [9.19, 11.72, 5.9], [3.43, 5.99, 0.16], [6.09, 2.5, 2.77], [10.51, 9.39, 11.3], [9.15, 0.28, 1.02], [9.7, 4.92, 3.57], [5.46, 4.16, 0.58], [7.02, 0.2, 2.57], [7.64, 4.19, 4.32], [10.18, 10.74, 9.56], [0.61, 10.69, 9.19]], "Si": [[2.68, 7.54, 2.96], [4.91, 0.48, 0.22], [9.19, 5.67, 6.52], [11.1, 3.01, 6.17], [7.49, 7.54, 1.35], [7.47, 2.41, 2.25], [5.47, 5.39, 4.2], [8.44, 4.16, 1.17], [0.47, 4.42, 7.2], [8.44, 1.6, 10.16], [9.65, 1.09, 12.0], [1.18, 9.81, 4.96], [9.81, 10.53, 3.15], [11.63, 0.36, 11.08], [7.77, 6.93, 7.76], [11.64, 8.62, 10.75], [1.78, 11.58, 9.07], [8.01, 8.88, 6.6], [11.68, 6.02, 8.57], [0.0, 0.97, 5.87], [4.88, 6.27, 9.94], [0.74, 5.44, 1.19], [1.82, 8.86, 6.96], [6.68, 4.36, 11.87], [3.74, 0.44, 6.13], [4.97, 9.59, 10.09], [10.3, 5.01, 10.06], [7.61, 10.73, 7.92], [7.07, 6.93, 3.52], [1.21, 1.64, 11.96], [9.11, 1.83, 3.75], [2.75, 9.78, 3.3], [9.83, 7.38, 1.34], [11.68, 11.54, 2.25], [7.03, 2.66, 6.63], [10.99, 7.13, 6.77], [0.53, 1.03, 3.63], [11.17, 2.69, 2.87], [3.57, 6.51, 4.77], [11.8, 4.36, 11.59], [3.7, 2.37, 4.78], [2.81, 1.08, 3.12], [5.17, 11.91, 10.13], [4.28, 11.41, 3.79], [3.87, 9.94, 6.81], [4.69, 1.93, 9.46], [5.82, 11.58, 2.08], [6.65, 3.05, 10.01], [1.91, 3.07, 8.29], [1.53, 10.57, 1.51], [2.74, 0.38, 0.92], [10.0, 2.95, 9.18], [2.64, 6.72, 9.72], [10.26, 9.29, 6.64], [9.13, 3.45, 7.15], [6.31, 11.04, 4.96], [1.51, 3.38, 10.54], [1.5, 9.27, 11.73], [10.41, 3.06, 0.73], [6.7, 6.59, 11.41], [6.57, 8.73, 4.86], [6.57, 9.61, 1.23], [11.1, 9.24, 4.51], [9.89, 11.08, 8.14], [2.61, 4.14, 1.68], [7.25, 9.55, 9.82], [5.56, 6.4, 7.71], [4.78, 7.95, 6.11], [4.63, 8.99, 0.18], [8.54, 11.86, 4.57], [8.2, 7.47, 9.92], [5.59, 4.48, 6.38], [7.9, 10.53, 11.76], [5.55, 11.49, 7.16], [0.01, 4.8, 3.31], [8.53, 5.38, 4.35], [1.8, 0.95, 7.34], [3.97, 6.99, 1.11]]}}, "density": {"method": "It's an input.", "g_per_cm3": 2.12}, "pressure": {"method": "The static pressure at that density, in r²SCAN+rVV10 by our DFT code.", "known_error": "It was within 1.5 GPa of VASP's in 19 films. It depends on the quench, and isn't a prediction of a deposited film's stress.", "gpa": 9.4}, "thermal_conductivity": {"method": "Calculated by the harmonic theory of Allen and Feldman, in r²SCAN+rVV10 without spin, by our plane-wave PAW DFT code. That relaxed the cell's atoms again at its volume, to 0.003 eV/Å, and found its force constants by perturbation theory, at 500 eV and the k-point (¼, ¼, ¼). They were interpolated to 4×4×4 wavevectors, with the long-ranged forces of the Born charges. A mode's diffusivity sums its couplings to the others by the heat flux, and we gave that sum's delta function a Gaussian's standard deviation of 1.2 meV, which is four spacings of the lower half of the modes. The modes have Bose–Einstein statistics, and the structure is frozen at every temperature. Anharmonicity, the long free paths of sound waves, any electrons' heat and a film's interfaces are left out.", "known_error": "It failed its check, and can read far too low. For 17 films of silicon nitride, silicon and carbon at room temperature, it gave a median 0.7 of the measured value, and 0.4 to 1.0 for eight in ten. It told them apart no better than one constant does. Hydrogenated silicon came out at a third of the measured value, and a bulk diamond-like carbon at under a tenth. Three carbon films read 0.8 to 1.5 at room temperature, and 0.4 to 0.9 at 100 K.", "at_300_k_w_per_m_k": 0.569, "along_x_y_and_z_at_300_k_w_per_m_k": [0.58, 0.541, 0.585], "by_temperature_w_per_m_k": {"100 K": 0.34, "150 K": 0.429, "200 K": 0.491, "250 K": 0.536, "300 K": 0.569, "400 K": 0.61, "500 K": 0.633, "600 K": 0.647}}, "dielectric_response": {"method": "Perturbation theory in r²SCAN+rVV10 by our DFT code, on a shifted 2×2×2 mesh, with the ions' part from the harmonic modes at Γ. One soft mode can dominate that part in a cell.", "known_error": "These weren't checked against measurements, and defect levels in a quenched cell's gap can inflate them. In 16 cells the electronic constant was a median 7% above that of a method in VASP, and the static one 11%.", "electronic_dielectric_constant": 9.99, "static_dielectric_constant": 12.1, "mean_born_charges_e": {"H": -0.6, "Si": 0.56}}, "run_times": ["r²SCAN+rVV10 relaxation, perturbation theory with a field and Allen–Feldman sums in our DFT code (150 atoms): 2,026 s on 16 vCPUs (AMD EPYC)."]}